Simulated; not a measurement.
{"formula": "Bi4O7", "space_group": "P-1", "property": "point defect", "of": {"defect": "F on O's site", "site": ["O", "2i", 0.2861, 0.0463, 0.4372]}, "method": {"name": "HSE06 supercell at one k-point, with the atoms held where r²SCAN left them after a search in PBEsol, and corrected for its size", "program": "VASP 6.6.1, with our DFT code for the band gap and the permittivities, and pydefect 0.10.1 for the correction", "known_error": "Twenty donors' levels were 0.13 eV from measured ones on average, but the eight deeper than 0.1 eV were 0.3 off and the worst 1.2."}, "notes": ["Charges from +1 to −1 were calculated, in a supercell of 66 atoms whose images lie 10.2 Å apart. There, at one mean-value k-point, away from Γ, VASP relaxed eleven defect structures with PBEsol, and then, with r²SCAN, the best at each charge that the defect held. A relaxation stops, often at its first step in the second functional, once it is predicted to gain under 4 meV more in the first or 8 meV in the second, and that gain is counted. One that runs out of steps may have up to 50 meV left. The size correction (after Kumagai and Oba) uses a static permittivity of 22 to 46 by axis. Of three sites it is on the one that is lowest at a charge of +1, by 0.01 and 0.57 eV in PBEsol. Its other charges were started only there, and on another site its levels may differ. Of the seven sites that O has, only three were calculated.", "Only the nearest neighbours are listed, so longer bonds may be left out.", "The remaining notes are on the crystal's structure and ground state.", "The gap in r²SCAN is typically 20 to 30% too narrow, by our tests."], "caution": "Some of these results are doubtful; see the notes after them.", "values": {"host_band_gap_eV": 2.19, "stable_charges": null, "transition_levels": [{"charges": "+1/-1", "above_valence_band_eV": null, "below_conduction_band_eV": null}]}, "structure": {"cell": {"a": 6.768, "b": 7.008, "c": 7.817, "alpha": 72.69, "beta": 88.8, "gamma": 76.67}, "sites": [["Bi", "1a", 0, 0, 0], ["Bi", "1b", 0, 0, 0.5], ["Bi", "2i", 0.2631, 0.4889, 0.3807], ["Bi", "2i", 0.2739, 0.5193, 0.875], ["Bi", "2i", 0.4837, 0.0065, 0.7586], ["O", "2i", 0.1113, 0.9113, 0.7733], ["O", "2i", 0.1017, 0.6817, 0.535], ["O", "2i", 0.1063, 0.6836, 0.1304], ["O", "2i", 0.2861, 0.0463, 0.4372], ["O", "2i", 0.2844, 0.068, 0.0234], ["O", "2i", 0.4758, 0.3759, 0.6907], ["O", "2i", 0.4739, 0.3387, 0.132]], "relaxed_in": "r²SCAN", "starting_structure": "a measured one from the Crystallography Open Database"}, "ground_state": {"method": "r²SCAN", "program": "our DFT code", "energy_above_hull_meV_per_atom": 0, "magnetic_order": "none"}, "notes_on_the_results": {"notes": ["VASP then ran HSE06 on two of the defect's structures and on the perfect cell, with the atoms held. Those are the states that were stable in r²SCAN or might become so, and the hybrid hasn't tested any other charge. The valence-band top is the perfect cell's highest level, moved by r²SCAN's step from its k-point to the true top, and the gap of 2.2 eV is HSE06's by our DFT code. These values leave out spin–orbit coupling, which narrows the ground state's gap by 0.04 eV.", "The study in r²SCAN has these doubts. At a charge of −1, but for the move of the conduction-band bottom to HSE06's, electrons are bound hardly more deeply than in the perfect crystal, if at all, and may lie on the host. So that charge isn't counted. Whether a charge more negative than 0 is stable isn't known, since that turns on an energy that this method can't give. The hybrid ran only on its structures, so a level beside a charge of −1 isn't settled here either.", "As the Fermi level rises through the gap, the defect's charge seems to go from +1 to −1. (+1/−1) isn't settled: at a charge of 0, the search for a trapped electron found only one that has at most a quarter of its orbital on any one atom, and whose depth this method can't give. Such a carrier can still be a small polaron that one atom shares with its neighbours. By r²SCAN or r²SCAN+rVV10, with the self-interaction taken out, most that we examined had over two thirds of their orbital on seven atoms. Whatever that state's energy, the charges +1 and −1 cross 1.30 eV above the valence-band top and 0.89 eV below the conduction-band bottom, so the donor level is at least that deep. The charge of −1 may not be stable at all, since the state at a charge of 0 may lie lower.", "Counting from the valence-band top, the study from r²SCAN's energies, in the same gap, has (+1/−1) unsettled at 1.34 eV. Not all of that study's levels are settled.", "At a charge of +1, it has 2 Bi at 2.19 to 2.39 Å, where O had 2 Bi at 2.06 to 2.21 Å. At a charge of −1, it has 2 Bi at 2.21 to 2.42 Å, where O had 2 Bi at 2.06 to 2.21 Å."]}, "run_times": {"this_property": ["Our DFT code, r²SCAN single point (22 atoms, 36 k-points): 19 s on 4 vCPUs (Intel Xeon Platinum 8488C).", "Our DFT code, HSE06 single point with band energies (22 atoms, 36 k-points, bands at 5 k-points): 4.5 min on 16 vCPUs (AMD EPYC).", "Our DFT code, r²SCAN single point with band energies (22 atoms, 60 k-points, bands at 4 k-points): 7 s on 16 vCPUs (AMD EPYC).", "Our DFT code, r²SCAN DFPT Γ-point phonons, permittivity and Born charges with their ground state (22 atoms, 48 k-points, 48-point k-mesh for the density and further k-points of its own for the field's response): 3.1 min on 16 vCPUs (AMD EPYC).", "pydefect, finite-size charge corrections, 20 runs: 2 to 6 s each on 4 vCPUs, summing to 51 s.", "Its runs, timed or not, include those on the perfect crystal, and the semilocal search for the defect's structures."]}}